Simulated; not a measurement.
{"title": "On bare rutile SnO₂(110), one Sn atom takes 1 acac", "sort": "removal by an acid", "process": "A model of a step in thermal atomic layer etching. Materials and reagents are varied systematically, so this pair needn't be a known or workable etch.", "surface": "bare rutile SnO₂(110). The reacting atom is one of the top Sn atoms, chosen for its low coordination. It starts with 5 O as neighbours.", "notation": "Each energy is that of its equation's right side less the left, so it's negative where energy is released. What isn't in square brackets is a gas. acac is acetylacetonate.", "series": [{"series": "On oxides, a metal atom takes 1 acac", "what_changes": "the surface", "here": "bare rutile SnO₂(110)"}, {"series": "On the (110) face of a rutile dioxide, a metal atom takes 1 acac", "what_changes": "the compound", "here": "SnO₂"}, {"series": "On bare rutile SnO₂(110), one Sn atom takes 1 of an anionic ligand", "what_changes": "the ligand", "here": "acac"}, {"series": "On bare rutile SnO₂(110), one Sn atom takes one acac after another", "what_changes": "their number", "here": 1}], "method": {"slab": "The slab was cut from the bulk crystal, with 4 trilayers, of which the lowest 2 are held. Its back is bare and relaxed. For this record DFT relaxed all but the 72 held atoms of the slab's 144 (Sn₄₈O₉₆), in a periodic cell of 11.71 by 11.71 Å at 70° (1.29 nm²) that is 32.5 Å high.", "dft": "Plane-wave PAW DFT in our DFT code, with a cutoff of 570 eV (around which the plane waves fade out), the Γ point alone, Gaussian smearing of 0.02 eV and a dipole correction. Each gas is one molecule in a box, at the same cutoff. Structures were converged on r²SCAN+rVV10's own forces, to 0.03 eV/Å unless a doubt says otherwise, by our optimiser, in which a learned potential only chooses the next point. Each energy is then a single point with a search for lower electronic states, magnetic ones included. The values in HSE06-D3(BJ), rev-vdW-DF2, RPBE and ωB97M-V are such single points on r²SCAN+rVV10's structures, and not those methods' own minima or saddles. RPBE has no dispersion term, so can put a state that dispersion binds, as it does a large adsorbed molecule, far too high.", "search": "Each changed surface was searched with the potential PET-MAD-S 1.6, learned from r²SCAN without spin, with D3(BJ) added, in 432 relaxations from random starts, short hot dynamics, ligands placed anew, hops of anions and hops of protons. Only forms in which every ligand is whole and bonded to the reacting atom, and no other metal atom has moved by over 1.6 Å, were counted. Those counts include a deeper search, from new starts and with more moves of anions, for the surface with 1 acac on its Sn atom and 1 H on its O atoms. Molecules' shapes and spins were searched with the learned potential OrbMol-v2. DFT relaxed the lowest one or few of each, and its own lowest is given. A lower form may exist."}, "known_errors": ["This sort missed our check against whether acetylacetone etches oxide powders continuously, a little or not at all, which tests only an order. Over 9 cases, the energy of an atom's whole removal from one flat face in r²SCAN+rVV10 put 7 of 20 like pairs (35%) in the measured order, where the mark was 75% and chance gives 50%. So these energies alone don't tell which oxides an acid etches. No other acid was tested. Split afterwards, 4 of 6 pairs of one valence were right, but only 3 of the other 14. The likely reason is that these energies lack the entropy of the gas that is used up, and so favour a metal that takes more ligands.", "A search with twice the effort and another seed led DFT to a form of one of the changed surfaces over 0.1 eV lower in 11 of 46 repeated cases (by up to 1.33 eV). Those repeats were made without any deeper search. On halides, slabs with 1.5 to 2.1 times the atoms changed 12 cases' energies by 0.076 eV on average (2.1% of their mean size), and by at most 0.22. VASP, on the same structures and where it found the same total moments, changed 26 cases' energies by 0.035 eV on average (1.3% of their mean size), and by at most 0.18. A finer k-mesh changed 24 cases' energies by 0.007 eV on average (0.2% of their mean size), and by at most 0.08.", "With two or more ligands on the atom, one search alone can miss a far lower form. ", "Molecules and crystals passed our check of the changes between like cases, against measured or tabulated enthalpies, which include the vibrations that these energies lack. r²SCAN+rVV10's mean errors, with their shares of the enthalpies' mean size, were 0.17 eV (5%) for 19 sublimations of halides, 0.10 eV (9%) for 13 gaseous dimers and adducts, 0.31 eV (33%) for 9 gas reactions that each exchange two to four F for Cl (half of it from InF₃ alone) and 0.33 eV (35%) for 4 reactions that form gaseous acetylacetonates. In the first two groups its values mostly lie above the enthalpies. On r²SCAN+rVV10's structures the four shares were 4, 8, 50 and 52% in HSE06-D3(BJ); 11, 10, 39 and 46% in rev-vdW-DF2; 43, 42, 41 and 53% in RPBE; 4, 5, 35 and 24% in ωB97M-V.", "Energies are electronic ones, extrapolated to no smearing, with no zero-point, thermal or entropy terms and no spin–orbit coupling. They hold for this slab and coverage, and the slab's size wasn't varied for this case.", "These are differences between minima. No barrier was calculated, nor any decomposition of the ligands, and each gas is the one written molecule, though some would condense or form larger ones."], "doubts": ["Binding on this face changes with the number of layers. On the bare slab, split water is bound about 0.1 eV (6%) more weakly than with five or six."], "values": [{"quantity": "energy to take up the last ligand from its acid", "definition": "[the starting surface] + Hacac → [the surface with 1 acac on its Sn atom and 1 H on its O atoms]", "eV": {"r²SCAN+rVV10": -3.22, "HSE06-D3(BJ)": -3.16, "rev-vdW-DF2": -2.56, "RPBE": -1.09, "ωB97M-V": -3.46}, "agreement": "The 4 methods with dispersion agree on the sign, and span 0.90 eV, or 28% of r²SCAN+rVV10's value. RPBE, without dispersion, has the same sign as r²SCAN+rVV10."}], "states": {"about": "All of these are r²SCAN+rVV10's, unless a key names another method. An atom's number is its place in the cell, and a bonded neighbour is any atom within about 1.3 times the sum of the covalent radii. A slab's gap and edges are those of the whole thin slab at its k-points, surface states and underside included, so they aren't the material's own. The dipole is the whole cell's, and is positive where its positive end is on top. Numbers differ from state to state. Positions are those of the reacting atom, its ligands and their bonded neighbours, or of the atoms around a vacancy, with the vacuum along +z.", "each": [{"state": "the starting surface", "formula": "Sn₄₈O₉₆", "bonded_neighbours_Å": {"Sn116": "O104 1.98, O127 2.05, O128 2.05, O134 2.05, O133 2.05"}, "bonds_that_tie_it_to_the_surface_Å": {"Sn116": [1.98, 2.05, 2.05, 2.05, 2.05]}, "bader_charges_e": {"Sn116": 2.53}, "gap_eV": {"r²SCAN+rVV10": 1.44, "HSE06-D3(BJ)": 2.43}, "band_edges_from_the_vacuum_eV": {"r²SCAN+rVV10": {"highest_filled": -7.84, "lowest_empty": -6.4}, "HSE06-D3(BJ)": {"highest_filled": -8.65, "lowest_empty": -6.22}}, "dipole_e_Å": -0.02, "positions_Å": "O104 12.41 4.58 15.33; Sn116 12.40 4.58 17.31; O127 10.38 4.69 17.60; O128 13.00 6.52 17.60; O133 11.81 2.64 17.60; O134 14.43 4.48 17.60"}, {"state": "the surface with 1 acac on its Sn atom and 1 H on its O atoms", "formula": "Sn₄₈C₅H₈O₉₈", "other_starts_relaxed_by_dft_lie_higher_by_eV": [0.23, 0.27], "bonded_neighbours_Å": {"Sn116": "O127 2.04, O104 2.06, O133 2.06, O128 2.07, O151 2.08, O134 2.09", "H159": "O140 0.97"}, "bonds_that_tie_it_to_the_surface_Å": {"Sn116": [2.04, 2.06, 2.06, 2.07, 2.09]}, "ligands'_bonds_to_metal_atoms_Å": ["acac: O145–Sn115 2.06, O151–Sn116 2.08"], "rise_from_its_starting_place_Å": 0.13, "bader_charges_e": {"Sn116": 2.62, "O145": -1.27, "O151": -1.28, "sum over the ligands": -0.65}, "gap_eV": {"r²SCAN+rVV10": 1.21, "HSE06-D3(BJ)": 1.9}, "band_edges_from_the_vacuum_eV": {"r²SCAN+rVV10": {"highest_filled": -6.44, "lowest_empty": -5.23}, "HSE06-D3(BJ)": {"highest_filled": -6.92, "lowest_empty": -5.02}}, "dipole_e_Å": 0.79, "positions_Å": "O104 12.43 4.60 15.38; Sn115 9.80 2.74 17.46; Sn116 12.40 4.58 17.44; O127 10.36 4.71 17.42; O128 13.04 6.54 17.56; O133 11.85 2.59 17.35; O134 14.48 4.46 17.52; O140 14.29 1.88 18.90; O145 9.94 2.76 19.51; C146 9.64 3.61 20.43; C147 8.35 3.36 21.15; C148 10.47 4.66 20.85; C149 11.75 4.99 20.42; C150 12.49 6.10 21.08; O151 12.40 4.33 19.50; H152 8.10 4.16 21.84; H153 8.46 2.42 21.71; H154 7.55 3.22 20.43; H155 10.07 5.29 21.63; H156 12.80 6.83 20.32; H157 13.40 5.69 21.52; H158 11.90 6.61 21.83; H159 13.85 2.48 19.52"}, {"state": "Hacac", "formula": "C₅H₈O₂", "bonded_neighbours_Å": {"H1": "O8 1.03"}, "bader_charges_e": {"H1": 0.65, "O8": -1.2}}]}, "run_times": ["r²SCAN+rVV10 relaxation in our DFT code, with the learned potential PET-MAD choosing the steps, 4 runs (144 to 159 atoms): 77 to 170 s each on 16 vCPUs (AMD EPYC, Intel Xeon).", "r²SCAN+rVV10 single point in our DFT code, with a search for lower electronic states, 4 runs (144 to 159 atoms): 75 to 224 s each on 16 vCPUs (AMD EPYC, Intel Xeon).", "search for low forms with the learned potential PET-MAD and D3(BJ), 4 runs (147 to 159 atoms): 1,860 to 3,445 s each on 16 vCPUs (AMD EPYC, Intel Xeon).", "search for low forms with the learned potential PET-MAD and D3(BJ) (144 atoms): 1,638 s on 32 vCPUs (Intel Xeon).", "rev-vdW-DF2 single point in our DFT code, with a search for lower electronic states, 2 runs (144 to 159 atoms): 55 to 333 s each on 16 vCPUs (AMD EPYC, Intel Xeon).", "RPBE single point in our DFT code, with a search for lower electronic states, 2 runs (144 to 159 atoms): 53 to 118 s each on 16 vCPUs (AMD EPYC, Intel Xeon).", "HSE06-D3(BJ) single point in our DFT code, with a search for lower electronic states (144 atoms): 14 s on one H200.", "ωB97M-V single point in our DFT code, with a search for lower electronic states (144 atoms): 31 s on one H200.", "HSE06-D3(BJ) single point in our DFT code, with a search for lower electronic states (159 atoms): 1,184 s on 16 vCPUs (AMD EPYC 9755).", "ωB97M-V single point in our DFT code, with a search for lower electronic states (159 atoms): 3,530 s on 16 vCPUs (AMD EPYC 9755).", "search for a molecule's low forms with the learned potential OrbMol-v2 (15 atoms): 105 s on 8 vCPUs (AMD EPYC).", "r²SCAN+rVV10 relaxation of a molecule in our DFT code, with the learned potential OrbMol-v2 choosing the steps (15 atoms): 28 s on 16 vCPUs (AMD EPYC).", "r²SCAN+rVV10 single point of a molecule in our DFT code, with a search for lower electronic states (15 atoms): 48 s on 8 vCPUs (AMD EPYC).", "rev-vdW-DF2 single point of a molecule in our DFT code, with a search for lower electronic states (15 atoms): 30 s on 8 vCPUs (AMD EPYC).", "RPBE single point of a molecule in our DFT code, with a search for lower electronic states (15 atoms): 18 s on 8 vCPUs (AMD EPYC).", "HSE06-D3(BJ) single point of a molecule in our DFT code, with a search for lower electronic states (15 atoms): 13 s on one H200.", "ωB97M-V single point of a molecule in our DFT code, with a search for lower electronic states (15 atoms): 21 s on one H200."]}